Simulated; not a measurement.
{"formula": "Sc3RhAl3Ge2", "space_group": "P-62m", "property": "plasma frequency and Fermi velocity", "method": {"name": "r²SCAN", "program": "The DFT code and BoltzTraP2 26.3.1", "known_error": "In our tests on 28 metals, its plasma frequencies missed the measured ones by 13% in the median and were mostly too high, most of all in the magnets Fe and FeSn, at 1.7 and 2.6 times the measured."}, "notes": ["BoltzTraP2 interpolated the bands from 126 irreducible k-points. The sums over the Fermi surface are at 300 K, without spin–orbit coupling. The plasma frequency is Drude's, unscreened. All electrons are taken to have one mean free path λ, which isn't calculated. Correlations that make electrons heavier are left out."], "structure": {"cell": {"a": 6.657, "c": 4.064}, "sites": [["Sc", "3f", 0.415, 0, 0], ["Rh", "1a", 0, 0, 0], ["Al", "3g", 0.7635, 0, 0.5], ["Ge", "2d", "1/3", "2/3", 0.5]], "relaxed_in": "r²SCAN", "starting_structure": "a calculated one from the Open Quantum Materials Database"}, "values": {"plasma_frequency_eV": 2.72, "rms_fermi_velocity_1e5_m_per_s": 4.07, "resistivity_times_mean_free_path_1e-16_ohm_m2": 28.3, "lowest_plasma_frequency_eV": 2.65, "highest_plasma_frequency_eV": 2.85, "resistivity_times_mean_free_path_along_best_axis_1e-16_ohm_m2": 23.1, "resistivity_times_mean_free_path_along_worst_axis_1e-16_ohm_m2": 32.0}, "ground_state": {"method": "r²SCAN", "program": "dft", "energy_above_hull_meV_per_atom": 0, "magnetic_order": "none"}, "notes_on_the_results": {"notes": ["The plasma frequency is 2.65 eV in the ab plane and 2.85 along c, with a root mean square of 2.72. On their own k-mesh, these sums have 0.30 states per eV and atom at the Fermi level.", "The resistivity times λ is 32.0 × 10⁻¹⁶ Ω m² in the ab plane and 23.1 along c, with a harmonic mean of 28.3."]}, "run_times": {"this_property": ["r²SCAN single point with band energies, 2 runs (9 atoms, 360 k-points): 21 s (bands at 56 k-points) and 23 s (bands at 126 k-points) on 4 vCPUs (AMD EPYC).", "r²SCAN single point with band energies (9 atoms, 360 k-points, bands at 320 k-points): 17 s on 16 vCPUs (AMD EPYC).", "BoltzTraP2, band interpolation and Boltzmann transport, 2 runs (9 atoms, 6 bands): 3 s (56 irreducible k-points) and 3 s (126 irreducible k-points) on 4 vCPUs (AMD EPYC).", "Together these used 7.9 vCPU-minutes."]}}